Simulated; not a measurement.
{"formula": "TeSe", "space_group": "P1", "property": "point defect", "of": {"defect": "Cl on Se's site", "site": ["Se", "1a", 0.504, 0.23, 0.6816]}, "method": {"name": "HSE06 supercell at one k-point, with the atoms held where r²SCAN+rVV10 left them after a search in PBEsol, and corrected for its size", "program": "VASP 6.6.1, with our DFT code for the band gap and the permittivities, our DFT code for the step to the valence-band top, and pydefect 0.10.1 for the correction", "known_error": "Twenty donors' levels were 0.13 eV from measured ones on average, but the eight deeper than 0.1 eV were 0.3 off and the worst 1.2. Any check of this hybrid's levels against measurement, here or in the notes, used r²SCAN's step from the supercell's highest filled level to the valence-band top. None was repeated with the hybrid's own step, which is used here. That step is calculated in our DFT code, and is taken to be the same in VASP."}, "notes": ["Charges from +1 to −1 were calculated, in a supercell of 48 atoms whose images lie 11.5 Å apart. There, at one mean-value k-point, away from Γ, VASP relaxed 13 defect structures with PBEsol, and then, with r²SCAN+rVV10, the best at each charge that the defect held. A relaxation stops, often at its first step in the second functional, once it is predicted to gain under 4 meV more in the first or 8 meV in the second, and that gain is counted. One that runs out of steps may have up to 50 meV left. The size correction (after Kumagai and Oba) uses a static permittivity of 19 to 31 by axis. Of three sites it is on the one that is lowest at a charge of +1, by 0.10 and 0.22 eV in PBEsol. Its other charges were started only there, and on another site its levels may differ.", "Only the nearest neighbours are listed, so longer bonds may be left out.", "The remaining notes are on the crystal's structure and ground state.", "Without spin–orbit coupling, a narrow gap in r²SCAN+rVV10 of a compound of Sb, Te, Hg or Tl can be too wide as well as too narrow.", "With spin–orbit coupling a gap in r²SCAN+rVV10 is usually too narrow, so it needn't be nearer the real one than the gap without."], "caution": "Some of these results are doubtful; see the notes after them.", "structure": {"cell": {"a": 4.314, "b": 4.361, "c": 10.986, "alpha": 89.07, "beta": 89.46, "gamma": 61.12}, "sites": [["Te", "1a", 0, 0, 0], ["Te", "1a", 0.0043, 0.9924, 0.5149], ["Te", "1a", 0.7362, 0.7229, 0.336], ["Se", "1a", 0.5047, 0.2229, 0.1666], ["Se", "1a", 0.504, 0.23, 0.6816], ["Se", "1a", 0.7339, 0.7725, 0.8357]], "relaxed_in": "r²SCAN+rVV10", "starting_structure": "a calculated one from the Materials Project"}, "values": {"host_band_gap_eV": 1.02, "stable_charges": [1, 0, -1], "further_charges_may_be_stable": true, "transition_levels": [{"charges": "+1/0", "above_valence_band_eV": 0.67, "below_conduction_band_eV": 0.35}, {"charges": "0/-1", "above_valence_band_eV": 0.75, "below_conduction_band_eV": 0.27}]}, "ground_state": {"method": "r²SCAN+rVV10", "program": "our DFT code", "energy_above_hull_meV_per_atom": 2, "magnetic_order": "none"}, "notes_on_the_results": {"notes": ["VASP then ran HSE06 on three of the defect's structures and on the perfect cell, with the atoms held. Those are the states that were stable in r²SCAN or might become so, and the hybrid hasn't tested any other charge. The valence-band top is the perfect cell's highest level, moved by HSE06's own step from its k-point to the true top, and the gap of 1.0 eV is HSE06's by our DFT code. These values leave out spin–orbit coupling, which narrows the ground state's gap by 0.14 eV. The step from the perfect cell's highest filled level to the valence-band top is 0.41 eV, by two HSE06 runs in our DFT code on r²SCAN+rVV10's structures: the perfect supercell at its one k-point, and the crystal's own cell on a k-mesh. Having only one k-point shifts that level, usually downwards through the exact exchange, and counting the step from it cancels that error.", "The study in r²SCAN doesn't give −1 as a stable charge. In the hybrid, our test of the orbitals doesn't show the last carriers there to be the band's own. They may still lie largely on the host's atoms, so that charge is less sure.", "As the Fermi level rises through the gap, the defect's charge goes from +1 to 0, then −1. (+1/0) lies 0.67 eV above the valence-band top and 0.35 eV below the conduction-band bottom. (0/−1) lies 0.75 eV above the valence-band top and 0.27 eV below the conduction-band bottom.", "Counting from the valence-band top, the study from r²SCAN+rVV10's energies, in the same gap, has (+1/0) at 0.64 eV.", "At a charge of +1, it has 1 Te at 2.64 Å and 1 Se at 2.98 Å, where Se had 1 Se at 2.42 Å and 1 Te at 2.63 Å, and lies 0.4 Å off the site, and one Se atom has moved 0.8 Å away from the defect's site. At a charge of 0, with one unpaired electron and 50% of the atoms' spin on one Se, it has 1 Te at 2.53 Å, where Se had 1 Se at 2.42 Å and 1 Te at 2.63 Å (of which 1 Se is now 3.16 Å away), and lies 0.4 Å off the site. At a charge of −1, it has 1 Te at 2.50 Å, where Se had 1 Se at 2.42 Å and 1 Te at 2.63 Å (of which 1 Se is now 3.23 Å away), and lies 0.6 Å off the site.", "At a charge of −1 the extra electrons spread widely from each of the search's usual starting structures that settled in PBEsol, whose conduction band lies too low. So four distorted starting structures were relaxed again at a k-point where that band lies 0.24 eV higher. The lowest structure that kept those electrons localised gave no such state back at the usual k-point, with its atoms held. A DX centre isn't ruled out.", "The charge 0 is stable by only 0.04 eV, which is within this method's error, so it may not be stable at all."]}, "run_times": {"this_property": ["Our DFT code, r²SCAN single point, 2 runs (6 atoms): 10 s (50 k-points) and 26 s (252 k-points) on 4 vCPUs (Intel Xeon).", "Our DFT code, r²SCAN single point with band energies, 5 runs (6 atoms): from 14 s (140 k-points, bands at 15 k-points) to 56 s (140 k-points, bands at 370 k-points) on 4 vCPUs, summing to 2.3 min.", "Our DFT code, r²SCAN single point with band energies (6 atoms, 140 k-points, bands at 15 k-points): 5 s on 16 vCPUs (AMD EPYC).", "Our DFT code, HSE06 single point with band energies (6 atoms, 96 k-points, bands at 7 k-points): 4.0 min on 16 vCPUs (AMD EPYC).", "Our DFT code, r²SCAN DFPT Γ-point phonons, permittivity and Born charges with their ground state (6 atoms, 252 k-points, further k-points of its own for the field's response): 3.2 min on 16 vCPUs (AMD EPYC).", "pydefect, finite-size charge corrections, 15 runs: 2 to 3 s each on 4 vCPUs (AMD EPYC), summing to 36 s.", "Our DFT code, HSE06 single point of the perfect supercell for the step to the valence-band top (48 atoms, 1 k-point): 54 s on 16 vCPUs (Intel Xeon).", "Our DFT code, HSE06 single point with band edges for the step to the valence-band top (6 atoms, 147 k-points): 61 s on 16 vCPUs (Intel Xeon).", "Its runs, timed or not, include those on the perfect crystal, and the semilocal search for the defect's structures."]}}